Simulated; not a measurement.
{"material": "P6/mmm La₁₀Si₈O₃(10-10) on Fd-3m LaMg₂(100)", "family": "joints between two conductors", "design": {"substrate": "LaMg2", "film": "La10Si8O3", "fit": 1}, "method": "One abrupt interface between two stoichiometric slabs in vacuum, at 0 K, with the film strained to the substrate. Indices are on the axes of each space group's standard setting. Each crystal was relaxed beforehand in r²SCAN+rVV10 in VASP. The learned potential PET-MAD ranked its faces and endings, and with D3 chose the arrangement, and but for magnetic metals and some other magnets set the film's thinning and inner displacements and each slab's far face, which DFT holds as they are. r²SCAN+rVV10 in our DFT code (PAW, 480 eV, dipole correction) relaxed up to 6 Å on each side of the interface, and the same atoms of each slab alone, for up to three pairs of endings. The values are those of the pair with the highest work of separation less the cost of its two cuts, which is the potential's less what the bare slabs gain in DFT.", "check_against_measurements": {"summary": "The works were compared with published values for 30 pairs. The 6 pairs of solid elements, whose values rest on estimated surface energies, were 0.27 J/m² off (root mean square), but the 24 of a metal on a carbide, nitride or boride, mostly measured as liquid drops and then raised by 28% (the median by which the solid metals' calculated surface energies exceed their liquids' measured surface tensions), were 1.3 J/m² too high on average, and their differences hardly beat predicting none (1.15 against 1.26 J/m²). The work functions of 41 faces, nearly all of elements, were 0.31 eV off, and 0.11 eV too low on average. Works between other compounds, and the distance, are unchecked. About a fifth of the library was added after this comparison: most of its magnets, ordered alloys and semimetals, every crystal of over 24 atoms, and those with Pr, Nd or a noble gas.", "properties": {"work of separation": {"bar": "missed, with an error in a change of 1.18 J/m², against a bar of 0.45 and 1.44 for predicting no change", "least_change_taken_as_resolved": "1.45 J/m²"}, "contact potential": {"bar": "missed, with an error in a change of 0.41 eV, against a bar of 0.30 and 0.82 for predicting no change", "least_change_taken_as_resolved": "0.45 eV"}}}, "warnings": ["Nothing tests how far the two crystals would react in time, or whether this interface could be grown. Other faces, endings or oxygen contents can give very different values."], "substrate": {"formula": "LaMg2", "space_group": "Fd-3m", "lattice_lengths_A": [8.759, 8.759, 8.759], "face": "(100)", "cells_in_the_ending": 1, "outer_planes_before_relaxing": "La, Mg₂ at 1.1 Å, La at 2.2 Å", "on_the_relaxed_bare_face": "each element's outermost atom lies at a depth of 0.0 Å for La and 0.8 Å for Mg", "bare_work_function_eV": 2.92}, "film": {"formula": "La10Si8O3", "space_group": "P6/mmm", "lattice_lengths_A": [10.943, 10.943, 4.663], "face": "(10-10)", "cells_in_the_ending": 1, "outer_planes_before_relaxing": "La₂Si₂, Si at 1.2 Å, La at 2.0 Å, La₂O₂ at 2.7 Å", "on_the_relaxed_bare_face": "each element's outermost atom lies at a depth of 0.0 Å for La, 0.1 Å for Si and 2.4 Å for O", "note": "The lattice lengths are the unstrained crystal's, and the bare levels the strained film's.", "bare_work_function_eV": 3.01}, "fit": "3 cells of La₁₀Si₈O₃(10-10) on 4 of LaMg₂(100), with [1-213] along [011], in 153.4 Å² and 198 atoms; the film is strained by +4.6% and −4.2% in the plane and +0.0% along its normal", "values": {"work_of_separation_J_per_m2": 1.67, "shortest_distance_across_A": 2.72, "contact_potential_eV": 0.09}, "standard_errors": {"work_of_separation_J_per_m2": 0.04, "contact_potential_eV": 0.31, "shortest_distance_across_A": 0.08}, "definitions": {"work_of_separation_J_per_m2": "The energy to part the interface into two relaxed slabs, with the film still strained.", "shortest_distance_across_A": "The shortest distance between an atom of the substrate and one of the film.", "contact_potential_eV": "The film's work function less the substrate's, on the bare faces that join.", "standard_errors": "Rough allowances for tied endings, a field in a slab, charge in r²SCAN's bands or a semimetal's gap on the k-mesh. They aren't statistical, and leave out the method's own error."}, "search": ["the learned potential PET-MAD, with D3's dispersion, relaxed 88 placings of 9 pairs of endings, and has a work of separation of 1.83 J/m² for this one", "LaMg₂ ends, before relaxing and in one cell of its face, in La, Mg₂ at 1.1 Å, La at 2.2 Å", "La₁₀Si₈O₃ ends, before relaxing and in one cell of its face, in La₂Si₂, Si at 1.2 Å, La at 2.0 Å, La₂O₂ at 2.7 Å"], "other_endings": ["in the same DFT with LaMg₂ ending in Mg, La at 1.1 Å, Mg₂ at 2.2 Å (the cut goes through a plane of Mg₂, and leaves it partly filled, with Mg), which ranks 0.05 J/m² behind: contact potential −0.24 eV and work of separation 1.69 J/m², with a bare work function of 3.24 eV for LaMg₂ and Si–Mg nearest across (its joined cell's furthest atom, of Mg, moved 2.99 Å; less sure, for a rearranged joined cell and a rearranged bare slab)", "in the same DFT with LaMg₂ ending in Mg₂, La at 1.1 Å, Mg₂ at 2.2 Å, which ranks 0.08 J/m² behind: contact potential −0.53 eV and work of separation 1.59 J/m², with a bare work function of 3.53 eV for LaMg₂ and Si–Mg nearest across (its joined cell's furthest atom, of Mg, moved 3.12 Å; less sure, for a rearranged joined cell and the start of a reaction or of mixing)", "another pair of endings ties with the first, in this ranking or in the potential's alone, so its values could have come first"], "bonding": "shortest distance across 2.72 Å (Si–Mg, the film's atom first); contacts within 1.17 times their covalent radii and 0.7 Å of both atoms' shortest: Si–Mg 1.3 per nm² at 2.72 Å, Si–La 5.9 per nm² at 2.95–3.39 Å, La–La 5.2 per nm² at 3.06–3.66 Å, La–Mg 6.5 per nm² at 3.37–3.60 Å", "structure": {"cell_A": [[-12.387, 0.0, 0.0], [-6.193, -12.387, 0.0], [0.0, 0.0, 44.8]], "symbols": "Mg Mg La Mg Mg La Mg Mg La Mg Mg La Mg Mg La Mg Mg La Mg Mg La Mg Mg La Mg Mg La Mg Mg La Mg Mg La Mg Mg La Mg Mg La Mg Mg La Mg Mg La Mg Mg La Mg Mg La Mg Mg La Mg Mg La Mg Mg La Mg Mg La Mg Mg La Mg Mg La Mg Mg La La La Si Si O La La Si Si Si La La La O O La Si Si Si La La La La Si Si O La La Si Si Si La La La O O La Si Si Si La La La La Si Si O La La Si Si Si La La La O O La Si Si Si La La La La Si Si O La La Si Si Si La La La O O La Si Si Si La La La La Si Si O La La Si Si Si La La La O O La Si Si Si La La La La Si Si O La La Si Si Si La La La O O La Si Si Si La La", "substrate_atoms": 72, "positions_from_the_learned_potential_A": [[-7.73, -6.19, 7.24], [-10.86, -6.19, 7.24], [-12.4, -3.1, 8.28], [-9.29, -4.62, 9.29], [-9.29, -1.57, 9.29], [-12.39, -6.19, 10.26], [-10.84, -3.1, 11.46], [-7.74, -3.09, 11.46], [-9.29, -6.19, 12.52], [-12.39, -1.55, 13.62], [-12.39, -4.65, 13.62], [-9.29, -3.09, 14.83], [-7.71, -6.12, 15.71], [-10.78, -6.18, 15.69], [-12.38, -3.19, 17.05], [-9.26, -4.57, 18.05], [-9.32, -1.6, 18.08], [-12.04, -6.78, 18.72], [-13.92, -6.19, 7.24], [-4.66, -6.19, 7.24], [-6.2, -3.1, 8.28], [-3.1, -4.62, 9.29], [-3.1, -1.57, 9.29], [-6.2, -6.19, 10.26], [-4.64, -3.1, 11.46], [-1.55, -3.09, 11.46], [-3.1, -6.19, 12.52], [-6.19, -1.55, 13.62], [-6.19, -4.65, 13.62], [-3.1, -3.09, 14.65], [-13.94, -6.22, 15.77], [-4.63, -6.19, 15.72], [-6.22, -3.0, 17.0], [-3.19, -4.61, 17.84], [-3.03, -1.58, 17.91], [-6.27, -6.49, 18.88], [-1.54, -0.0, 7.24], [-10.86, -12.38, 7.24], [-12.4, -9.29, 8.28], [-9.29, -10.82, 9.29], [-9.29, -7.76, 9.29], [-12.39, -12.38, 10.26], [-10.84, -9.29, 11.46], [-7.74, -9.29, 11.46], [-3.1, -0.0, 12.52], [-12.39, -7.74, 13.62], [-12.39, -10.84, 13.62], [-9.27, -9.27, 14.66], [-1.57, -0.01, 15.73], [-10.84, -12.35, 15.79], [-12.39, -9.3, 16.96], [-9.35, -10.76, 17.96], [-9.17, -7.75, 17.71], [-12.72, -11.79, 18.77], [-7.73, -0.0, 7.24], [-17.05, -12.38, 7.24], [-6.2, -9.29, 8.28], [-15.48, -10.82, 9.29], [-15.49, -7.76, 9.29], [-6.2, -12.38, 10.26], [-17.03, -9.29, 11.46], [-13.94, -9.29, 11.46], [-9.29, -0.0, 12.52], [-6.19, -7.74, 13.62], [-6.19, -10.84, 13.62], [-15.5, -9.3, 14.66], [-7.78, -0.01, 15.71], [-10.86, -0.07, 15.71], [-6.19, -9.29, 16.82], [-15.58, -10.82, 17.71], [-15.42, -7.8, 17.94], [-6.13, -12.0, 18.86], [-11.34, -7.18, 37.35], [-5.14, -7.17, 37.56], [-14.56, -8.4, 37.44], [-8.13, -5.96, 37.44], [-4.11, -5.11, 36.98], [-14.63, -5.87, 35.51], [-5.98, -4.35, 35.51], [-9.2, -5.56, 35.4], [-13.48, -8.8, 35.4], [-5.15, -7.18, 34.29], [-11.34, -7.17, 33.46], [-7.72, -6.14, 32.71], [-14.95, -8.21, 32.71], [-6.71, -4.07, 32.71], [-13.93, -6.14, 32.72], [-4.11, -5.11, 31.96], [-10.3, -5.11, 31.15], [-6.26, -6.72, 30.03], [-4.04, -7.63, 30.03], [-13.27, -6.44, 29.96], [-7.35, -3.78, 29.96], [-4.11, -5.11, 27.97], [-12.37, -9.24, 27.97], [-7.39, -6.27, 27.97], [-15.3, -8.08, 27.97], [-11.35, -7.17, 27.98], [-7.35, -3.78, 25.97], [-13.27, -6.43, 25.98], [-4.04, -7.62, 25.91], [-6.26, -6.72, 25.91], [-12.38, -9.24, 24.79], [-4.21, -5.07, 24.07], [-14.91, -8.2, 23.28], [-7.69, -6.11, 23.05], [-13.63, -6.24, 23.1], [-6.59, -4.11, 23.46], [-11.37, -7.16, 22.39], [-5.04, -6.99, 21.67], [-13.54, -8.91, 20.29], [-9.23, -5.91, 20.37], [-5.57, -4.0, 20.52], [-14.59, -5.86, 20.74], [-13.4, -11.3, 37.35], [-7.2, -11.3, 37.56], [-10.43, -0.14, 37.44], [-10.19, -10.09, 37.44], [-6.18, -9.24, 36.98], [-16.7, -10.0, 35.51], [-8.04, -8.48, 35.51], [-11.27, -9.69, 35.4], [-9.35, -0.54, 35.4], [-7.21, -11.3, 34.29], [-13.4, -11.3, 33.46], [-9.79, -10.27, 32.71], [-17.02, -12.34, 32.71], [-8.77, -8.2, 32.71], [-15.99, -10.27, 32.72], [-6.18, -9.24, 31.96], [-12.37, -9.24, 31.15], [-8.33, -10.85, 30.03], [-6.11, -11.76, 30.03], [-15.33, -10.56, 29.96], [-9.42, -7.91, 29.96], [-6.18, -9.24, 27.97], [-8.24, -0.98, 27.97], [-9.46, -10.4, 27.97], [-17.36, -12.21, 27.97], [-13.41, -11.3, 27.98], [-9.41, -7.91, 25.97], [-15.34, -10.56, 25.98], [-6.1, -11.75, 25.91], [-8.32, -10.85, 25.91], [-8.34, -0.96, 24.78], [-6.18, -9.22, 24.03], [-17.09, -12.32, 23.08], [-9.87, -10.18, 23.27], [-16.07, -10.22, 23.25], [-8.44, -8.33, 23.28], [-13.47, -11.29, 22.44], [-7.31, -11.51, 21.69], [-9.35, -0.22, 20.37], [-11.2, -9.62, 20.28], [-8.14, -8.8, 20.62], [-16.54, -9.7, 20.63], [-9.27, -3.05, 37.35], [-3.07, -3.04, 37.56], [-12.49, -4.27, 37.44], [-6.06, -1.83, 37.44], [-2.05, -0.98, 36.98], [-12.57, -1.74, 35.51], [-3.92, -0.22, 35.51], [-7.14, -1.43, 35.4], [-11.41, -4.67, 35.4], [-3.08, -3.05, 34.29], [-9.27, -3.04, 33.46], [-5.66, -2.01, 32.71], [-12.89, -4.08, 32.71], [-10.84, -12.33, 32.71], [-11.86, -2.01, 32.72], [-2.05, -0.98, 31.96], [-8.24, -0.98, 31.15], [-4.2, -2.59, 30.03], [-1.98, -3.5, 30.03], [-11.2, -2.31, 29.96], [-11.48, -12.04, 29.96], [-2.05, -0.98, 27.97], [-10.31, -5.11, 27.97], [-5.33, -2.14, 27.97], [-13.23, -3.96, 27.97], [-9.28, -3.04, 27.98], [-11.48, -12.04, 25.97], [-11.21, -2.3, 25.98], [-1.98, -3.49, 25.91], [-4.19, -2.59, 25.91], [-10.21, -5.15, 24.77], [-2.18, -0.95, 24.09], [-12.8, -4.08, 23.34], [-5.83, -1.95, 23.3], [-11.52, -2.17, 23.06], [-10.83, -12.31, 23.29], [-9.36, -3.06, 22.28], [-3.06, -3.06, 21.94], [-11.29, -4.59, 20.38], [-7.3, -1.56, 20.5], [-3.91, -0.23, 20.8], [-12.88, -2.09, 20.59]], "relaxed_positions_A": [[-7.73, -6.19, 7.24], [-10.86, -6.19, 7.24], [-12.4, -3.1, 8.28], [-9.29, -4.62, 9.29], [-9.29, -1.57, 9.29], [-12.39, -6.19, 10.26], [-10.84, -3.1, 11.46], [-7.74, -3.09, 11.46], [-9.29, -6.19, 12.52], [-12.39, -1.55, 13.62], [-12.39, -4.65, 13.62], [-9.29, -3.1, 14.89], [-7.68, -6.11, 15.76], [-10.8, -6.16, 15.77], [-12.39, -3.22, 17.11], [-9.25, -4.61, 18.22], [-9.31, -1.57, 18.23], [-11.97, -6.97, 18.93], [-13.92, -6.19, 7.24], [-4.66, -6.19, 7.24], [-6.2, -3.1, 8.28], [-3.1, -4.62, 9.29], [-3.1, -1.57, 9.29], [-6.2, -6.19, 10.26], [-4.64, -3.1, 11.46], [-1.55, -3.09, 11.46], [-3.1, -6.19, 12.52], [-6.19, -1.55, 13.62], [-6.19, -4.65, 13.62], [-3.1, -3.09, 14.64], [-13.91, -6.2, 15.85], [-4.63, -6.19, 15.79], [-6.19, -2.99, 17.04], [-3.18, -4.6, 17.91], [-3.05, -1.58, 17.95], [-6.24, -6.55, 19.04], [-1.54, -0.0, 7.24], [-10.86, -12.38, 7.24], [-12.4, -9.29, 8.28], [-9.29, -10.82, 9.29], [-9.29, -7.76, 9.29], [-12.39, -12.38, 10.26], [-10.84, -9.29, 11.46], [-7.74, -9.29, 11.46], [-3.1, 0.0, 12.52], [-12.39, -7.74, 13.62], [-12.39, -10.84, 13.62], [-9.27, -9.28, 14.69], [-1.55, -0.01, 15.8], [-10.86, -12.37, 15.85], [-12.38, -9.29, 16.62], [-9.38, -10.76, 17.99], [-9.11, -7.77, 17.7], [-12.76, -11.59, 18.94], [-7.73, -0.0, 7.24], [-17.05, -12.38, 7.24], [-6.2, -9.29, 8.28], [-15.48, -10.82, 9.29], [-15.49, -7.76, 9.29], [-6.2, -12.38, 10.26], [-17.03, -9.29, 11.46], [-13.94, -9.29, 11.46], [-9.29, 0.0, 12.52], [-6.19, -7.74, 13.62], [-6.19, -10.84, 13.62], [-15.5, -9.3, 14.69], [-7.78, -0.02, 15.78], [-10.89, -0.08, 15.77], [-6.17, -9.28, 16.8], [-15.63, -10.81, 17.73], [-15.37, -7.8, 18.02], [-6.14, -11.96, 19.04], [-11.31, -7.2, 37.6], [-5.11, -7.19, 37.81], [-14.53, -8.42, 37.68], [-8.1, -5.98, 37.69], [-4.09, -5.13, 37.23], [-14.6, -5.89, 35.76], [-5.95, -4.37, 35.76], [-9.18, -5.58, 35.65], [-13.45, -8.82, 35.65], [-5.12, -7.2, 34.54], [-11.31, -7.19, 33.7], [-7.7, -6.16, 32.96], [-14.93, -8.23, 32.96], [-6.68, -4.09, 32.96], [-13.9, -6.16, 32.97], [-4.09, -5.13, 32.21], [-10.28, -5.13, 31.4], [-6.23, -6.74, 30.28], [-4.02, -7.65, 30.28], [-13.24, -6.46, 30.21], [-7.33, -3.8, 30.21], [-4.09, -5.13, 28.22], [-12.34, -9.26, 28.21], [-7.36, -6.29, 28.22], [-15.27, -8.1, 28.22], [-11.32, -7.19, 28.23], [-7.32, -3.8, 26.22], [-13.24, -6.45, 26.22], [-4.01, -7.64, 26.16], [-6.23, -6.74, 26.16], [-12.4, -9.26, 25.05], [-4.16, -5.08, 24.29], [-14.94, -8.19, 23.55], [-7.66, -6.13, 23.26], [-13.76, -6.16, 23.45], [-6.73, -4.09, 23.88], [-11.43, -7.13, 22.67], [-5.04, -6.95, 21.85], [-13.56, -8.87, 20.7], [-9.27, -5.86, 20.64], [-5.48, -3.95, 20.51], [-14.57, -5.82, 20.9], [-13.38, -11.32, 37.6], [-7.18, -11.32, 37.81], [-10.4, -0.16, 37.68], [-10.17, -10.11, 37.69], [-6.15, -9.26, 37.23], [-16.67, -10.02, 35.76], [-8.02, -8.5, 35.76], [-11.24, -9.71, 35.65], [-9.32, -0.56, 35.65], [-7.19, -11.32, 34.54], [-13.37, -11.32, 33.7], [-9.76, -10.29, 32.96], [-16.99, -12.36, 32.96], [-8.75, -8.22, 32.96], [-15.97, -10.29, 32.97], [-6.15, -9.26, 32.21], [-12.34, -9.26, 31.4], [-8.3, -10.87, 30.28], [-6.08, -11.78, 30.28], [-15.31, -10.58, 30.21], [-9.39, -7.93, 30.21], [-6.15, -9.26, 28.22], [-8.21, -1.0, 28.21], [-9.43, -10.42, 28.22], [-17.34, -12.23, 28.22], [-13.39, -11.32, 28.23], [-9.39, -7.93, 26.22], [-15.31, -10.58, 26.22], [-6.08, -11.77, 26.16], [-8.3, -10.87, 26.16], [-8.27, -0.95, 25.03], [-6.16, -9.25, 24.22], [-17.1, -12.36, 23.26], [-9.84, -10.21, 23.58], [-16.11, -10.22, 23.44], [-8.35, -8.39, 23.41], [-13.52, -11.29, 22.68], [-7.29, -11.56, 21.86], [-9.35, -0.28, 20.62], [-11.27, -9.65, 20.8], [-8.24, -8.86, 20.78], [-16.56, -9.67, 20.77], [-9.25, -3.07, 37.6], [-3.05, -3.06, 37.81], [-12.46, -4.29, 37.68], [-6.04, -1.85, 37.69], [-2.02, -1.0, 37.23], [-12.54, -1.76, 35.76], [-3.89, -0.24, 35.76], [-7.11, -1.45, 35.65], [-11.39, -4.69, 35.65], [-3.06, -3.07, 34.54], [-9.25, -3.06, 33.7], [-5.63, -2.03, 32.96], [-12.86, -4.1, 32.96], [-10.81, -12.35, 32.96], [-11.84, -2.03, 32.97], [-2.02, -1.0, 32.21], [-8.21, -1.0, 31.4], [-4.17, -2.61, 30.28], [-1.95, -3.52, 30.28], [-11.18, -2.33, 30.21], [-11.46, -12.06, 30.21], [-2.02, -1.0, 28.22], [-10.28, -5.13, 28.21], [-5.3, -2.16, 28.22], [-13.21, -3.98, 28.22], [-9.26, -3.06, 28.23], [-11.45, -12.06, 26.22], [-11.18, -2.32, 26.22], [-1.95, -3.51, 26.16], [-4.17, -2.61, 26.16], [-10.22, -5.21, 25.0], [-2.15, -0.98, 24.28], [-12.82, -3.99, 23.48], [-5.77, -2.02, 23.48], [-11.39, -2.18, 23.79], [-10.68, -12.4, 23.56], [-9.32, -3.05, 22.59], [-3.1, -3.06, 22.1], [-11.37, -4.62, 20.62], [-7.23, -1.46, 20.71], [-3.96, -0.26, 20.96], [-13.1, -2.14, 20.53]], "largest_force_eV_per_A": 0.061}, "run_times": ["structure search with the learned potential PET-MAD and D3 (198 atoms): 619 s on 16 vCPUs (AMD EPYC).", "r²SCAN+rVV10 relaxation of a slab in our DFT code, 7 runs (72 to 198 atoms): 82 to 2,770 s each on 16 vCPUs (AMD EPYC, Intel Xeon).", "r²SCAN+rVV10 single point of a slab in our DFT code, 3 runs (198 atoms): 496 to 664 s each on 60 vCPUs (AMD EPYC, Intel Xeon).", "r²SCAN+rVV10 single point of a slab in our DFT code, 4 runs (72 to 126 atoms): 102 to 239 s each on 16 vCPUs (AMD EPYC, Intel Xeon)."]}